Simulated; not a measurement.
{"formula": "Cd2SiTe4", "space_group": "I-42m", "property": "electric field gradients and quadrupole couplings", "method": {"name": "r²SCAN+rVV10", "program": "dft", "known_error": "In our tests on 74 crystals, 83 quadrupole couplings of various elements lay typically 10% from the measured ones, and within 25% four times in five, though small ones can be far off."}, "notes": ["The gradients are for atoms at rest. Vzz is the tensor's principal value of largest size.", "Spin–orbit coupling is left out, which can move the gradients at and beside Te. In our tests it moved some heavy elements' by next to nothing, and Bi's in Bi₂Se₃ by over half.", "The remaining notes are on the crystal's structure and ground state.", "The gap in r²SCAN+rVV10 is typically 20 to 30% too narrow, by our tests.", "With spin–orbit coupling a gap in r²SCAN+rVV10 is usually too narrow, so it needn't be nearer the real one than the gap without."], "values": {"sites": {"Cd": {"Vzz_1e21_V_per_m2": 0.37, "asymmetry": 0.0, "Vzz_axis": "along c"}, "Si": {"Vzz_1e21_V_per_m2": 0.65, "asymmetry": 0.0}, "Te": {"Vzz_1e21_V_per_m2": 37.5, "asymmetry": 0.6}}}, "structure": {"cell": {"a": 6.505, "c": 11.218}, "sites": [["Cd", "4d", 0, 0.5, 0.25], ["Si", "2a", 0, 0, 0], ["Te", "8i", 0.2431, 0.2431, 0.1038]], "relaxed_in": "r²SCAN+rVV10", "starting_structure": "a calculated one, made by putting other elements into a structure from the Materials Project or the Crystallography Open Database and relaxing it with the learned potential PET-OMat"}, "ground_state": {"method": "r²SCAN+rVV10", "program": "dft", "energy_above_hull_meV_per_atom": 12, "magnetic_order": "none"}, "run_times": {"this_property": ["r²SCAN+rVV10 single point with electric field gradients (7 atoms, 200 k-points): 44 s on 4 vCPUs (Intel Xeon)."]}}